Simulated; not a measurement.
{"formula": "Sc3NiRh2", "space_group": "P4/mmm", "property": "orbital make-up of the electronic states", "method": {"name": "r²SCAN, with Löwdin's projections of the states", "program": "our DFT code", "known_error": "In our tests on 61 crystals, our DFT code and VASP agreed within 0.05 eV on a centre and 1 point on a share nine times in ten, but another choice of orbitals often changes a share by 10 to 60% of itself, and typically moves a centre by 0.1 eV, or by 0.3 for an early metal's d and 0.7 for a metal's p."}, "notes": ["Our DFT code projects the states on free atoms' orbitals, made orthogonal by Löwdin's method, and our own script averages over energy, so counts and shares are approximate.", "A shell's centre is the mean energy of the middle 80% of its filled states, over all its element's atoms, and its marks are the means around their 10% and 90% points. Its count includes its share of the bonds, so a formally empty shell has one too.", "Energies are from the Fermi level, and states are counted down to −12 eV, or −17 for Sc 3d. A shell may have gaps between its marks, so its centre is a mean and needn't be a level. Weight in a distant band can pull a mark far out, and the centre too.", "Densities of states are of both spins, and are converged to about 5%, except beside narrow peaks and in dips. Those at the Fermi level are averaged over about 0.1 eV, so beside a steep edge they take in its tail.", "The rest of the states lies in shells that aren't named, such as most elements' outer s, or in no orbital, as between the atoms. Most metals' empty p shells aren't projected on, so their neighbours' counts and shares take in part of that weight.", "The d shell of Sc is wide enough to take in part of the neighbours' states, so its weight in the filled states and at the Fermi level can be too high."], "structure": {"cell": {"a": 3.181, "c": 9.631}, "sites": [["Sc", "1a", 0, 0, 0], ["Sc", "2g", 0, 0, 0.3378], ["Ni", "1d", 0.5, 0.5, 0.5], ["Rh", "2h", 0.5, 0.5, 0.1694]], "relaxed_in": "r²SCAN", "starting_structure": "a calculated one from the Alexandria database"}, "values": {"filled_shells": {"Sc 3d": {"electrons_per_atom": 1.8, "centre_eV": -2.55, "lower_mark_eV": -4.1, "upper_mark_eV": -0.6}, "Ni 3d": {"electrons_per_atom": 8.9, "centre_eV": -2.12, "lower_mark_eV": -2.9, "upper_mark_eV": -1.3}, "Rh 4d": {"electrons_per_atom": 8.4, "centre_eV": -2.94, "lower_mark_eV": -4.1, "upper_mark_eV": -1.8}}, "states_at_the_fermi_level_per_eV_per_atom": 0.48, "mean_states_per_eV_per_atom_in_ranges_from_the_fermi_level": {"−1.5 to 0 eV": 0.46, "−0.3 to 0 eV": 0.44, "0 to 0.3 eV": 0.54, "0 to 1.5 eV": 0.84}, "shares_at_the_fermi_level_percent": {"Sc 3d": 35, "Rh 4d": 20, "Ni 3d": 18, "the rest": 27}, "states_at_the_fermi_level_per_eV_per_atom_of_its_element": {"Sc 3d": 0.33, "Ni 3d": 0.52, "Rh 4d": 0.29}}, "ground_state": {"method": "r²SCAN", "program": "our DFT code", "energy_above_hull_meV_per_atom": 10, "magnetic_order": "none"}, "notes_on_the_results": {"notes": ["Within 1.5 eV of the Fermi level the density of states, per eV and atom and averaged over about 0.1 eV, is highest (1.25) at +1.40 eV. Within 1.5 eV of the Fermi level it is lowest (0.33) at −0.35 eV."]}, "run_times": {"this_property": ["Our DFT code, r²SCAN single point with density of states (6 atoms, 484 k-points, 3,087-point k-mesh for the density of states): 29 s on 4 vCPUs (AMD EPYC)."]}}